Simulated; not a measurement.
{"formula": "Rh9Ir2Pd", "space_group": "P4/mmm", "property": "relaxed structure and formation energy", "method": {"name": "r²SCAN", "program": "dft", "known_error": "On alloys and other crystals with few anions or none in our tests, it missed measured formation enthalpies by 0.05 eV per atom and volumes by 1.5% on average. Its competing phases and elements may have used any of our builds. Put on one zero, their energies agreed within 0.13 meV per atom in nine of ten, but about one magnetic run in fifty ended in another state."}, "notes": ["A learned potential took the relaxation's first steps, and DFT finished it. No distortion of lower symmetry was looked for, except any that an order of spins or orbitals brings, so the crystal may be unstable against one.", "The values with spin–orbit coupling rest on a further run, with no atom moved. All the others leave it out.", "The hull is built from a list of measured and predicted phases of these elements, in the same method. Most of those were relaxed by a learned potential and then loosely by DFT, which in a few left the potential's cell as it was.", "In our tests the cohesive energies of 22 transition metals missed by 0.4 eV per atom on average, and a compound carries its elements' errors in proportion.", "The states at the Fermi level are averaged over about 0.1 eV.", "A label such as Rh1 counts that element's sites, in the structure's order.", "The formation energy is relative to fcc Rh, fcc Ir and fcc Pd (ferromagnetic in r²SCAN, unlike the real metal; the moments lower that metal by about 10 meV per Pd atom).", "Our list of phases has no other structure of this formula, so none was compared."], "structure": {"cell": {"a": 3.813, "c": 11.462}, "sites": [["Rh", "1a", 0, 0, 0], ["Rh", "2e", 0, 0.5, 0.5], ["Rh", "2g", 0, 0, 0.3352], ["Rh", "4i", 0, 0.5, 0.1702], ["Ir", "2h", 0.5, 0.5, 0.3311], ["Pd", "1c", 0.5, 0.5, 0]], "relaxed_in": "r²SCAN", "before_relaxation": {"source": "a calculated one from the Alexandria database", "space_group": "P4/mmm", "cell": {"a": 3.851, "c": 11.582}, "sites": [["Rh", "1a", 0, 0, 0], ["Rh", "2e", 0, 0.5, 0.5], ["Rh", "2g", 0, 0, 0.3352], ["Rh", "4i", 0, 0.5, 0.1702], ["Ir", "2h", 0.5, 0.5, 0.3318], ["Pd", "1c", 0.5, 0.5, 0]]}}, "values": {"formation_energy_eV_per_atom": 0.011, "energy_above_hull_meV_per_atom": 26, "cohesive_energy_eV_per_atom": 5.6, "band_gap_eV": 0.0, "states_at_fermi_level_per_eV_per_atom": 1.16, "unenhanced_sommerfeld_coefficient_mJ_per_K2_per_mol_of_atoms": 2.72, "density_g_per_cm3": 14.12, "volume_Å3_per_atom": 13.88, "magnetic_order": "none", "formation_energy_with_spin_orbit_eV_per_atom": 0.005, "band_gap_with_spin_orbit_eV": 0.0, "states_at_fermi_level_with_spin_orbit_per_eV_per_atom": 1.16, "dimensions_of_bonding": 3, "is_polar": false, "nearest_neighbours_Å": {"Rh–Ir": 2.65, "Rh–Rh": 2.68, "Rh–Pd": 2.7}, "neighbours": {"Rh1": "4 Pd at 2.70 Å and 8 Rh at 2.73 Å [cuboctahedron]", "Rh2": "8 Rh (4 at 2.68 and 4 at 2.70 Å) and 4 Ir at 2.72 Å [cuboctahedron]", "Rh3": "8 Rh (4 at 2.68 and 4 at 2.69 Å) and 4 Ir at 2.70 Å [cuboctahedron]", "Rh4": "2 Ir at 2.65 Å, 8 Rh (2 at 2.69, 4 at 2.70 and 2 at 2.73 Å) and 2 Pd at 2.73 Å [cuboctahedron]", "Ir": "12 Rh (4 at 2.65, 4 at 2.70 and 4 at 2.72 Å) [cuboctahedron]", "Pd": "12 Rh (4 at 2.70 and 8 at 2.73 Å) [cuboctahedron]"}, "shortest_distances_of_other_pairs_Å": {"Ir–Pd": 3.79, "Ir–Ir": 3.81, "Pd–Pd": 3.81}, "lowest_mixture_of_other_formulas": [{"formula": "Rh4Ir", "space_group": "I4/m", "share_of_atoms": 0.833, "formation_energy_eV_per_atom": -0.018, "structure_is_from": "Alexandria"}, {"formula": "Pd", "share_of_atoms": 0.083}, {"formula": "Rh", "share_of_atoms": 0.083}], "energy_above_that_mixture_meV_per_atom": 26}, "notes_on_the_results": {"notes": ["No lower state came from starting with parallel or opposed spins."]}, "run_times": {"relaxation_and_ground_state": ["The learned potential PET-MAD, first guess at the structure, which DFT may not use (12 atoms): 15 s on 4 vCPUs (AMD EPYC).", "r²SCAN single point, 20 runs (12 atoms): from 10 s (196 k-points, light settings) to 62 s (243 k-points, spin-polarised, light settings) on 4 vCPUs (Intel Xeon), summing to 8.4 min.", "r²SCAN single point, 2 runs (24 atoms, spin-polarised, light settings): 11 s (98 k-points) and 38 s (100 k-points) on 16 vCPUs.", "r²SCAN relaxation (12 atoms, 256 k-points, 5 steps): 7 s on 16 vCPUs (AMD EPYC).", "r²SCAN single point with band energies (12 atoms, 256 k-points, bands at 126 k-points): 8 s on 16 vCPUs (AMD EPYC).", "r²SCAN single point with density of states (12 atoms, 128 k-points, 1,024-point k-mesh for the density of states): 32 s on 4 vCPUs (Intel Xeon).", "r²SCAN+SOC single point with density of states (12 atoms, 128 k-points, 1,024-point k-mesh for the density of states): 24 s on 16 vCPUs (AMD EPYC).", "Together these used 60 vCPU-minutes."]}}